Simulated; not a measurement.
{"title": "Fe dissolved in hexagonal VN", "series": ["Fe in conducting nitrides, between the sites", "Fe in conducting nitrides, on a metal's site", "Fe in conducting nitrides, on a non-metal's site", "Guests in hexagonal VN, between the sites", "Guests in hexagonal VN, on the N site", "Guests in hexagonal VN, on the V site"], "method": "Plane-wave PAW DFT in our DFT code, in a neutral periodic cell of the ideal crystal, of fixed size, at 0 K, with no zero-point energy or spin–orbit coupling. The learned potential PET-OMat-S 1.0 proposed starting structures, and gives none of the values. r²SCAN relaxed them with quicker settings: a 2×2×2 k-mesh, a smearing of 0.2 eV, coarser grids, larger cores for a host's late metals, and plane waves that fade out around 390 eV. r²SCAN's energies are single points at those structures, on a 6×6×6 mesh (interpolated from a coarser one) with that cutoff at 510 eV and a search for lower electronic and magnetic states, and are extrapolated from a smearing of 0.1 eV to none. PBEsol, RPBE and optB86b-vdW gave single points on the coarse mesh, with spin only where r²SCAN has moments and with those structures stretched to each one's own lattice, and take r²SCAN's correction for the mesh.", "definitions": "A solution energy is that of putting one guest atom in the crystal, and is positive where that costs energy. The guest comes from body-centred cubic Fe, whose atoms' moments, in μB, are 2.6 in r²SCAN, 2.1 in PBEsol, 2.2 in RPBE and 2.1 in optB86b-vdW. A removed host atom goes to a reservoir at either of two limits. Each is where the host meets that pure element (body-centred cubic V; N₂ gas) or, if that comes first, where the other element's vacancies cost nothing. Each method has its own limits, which are named as in r²SCAN. These are outer bounds, which ignore antisites, the host's other compounds and any that the guest would form. A relaxation volume is by how much the defect would swell the crystal at a fixed shape (which the bulk modulus also assumes), from the cell's pressure. The strain energy is roughly what that swelling would take off the solution energy, and hasn't been taken off. A route's highest saddle includes the making of any vacancy, and so is its activation energy in equilibrium, along its easiest direction. Routes and sites that aren't listed aren't compared, and may be lower.", "known_errors": "These solution energies haven't been checked against measurements. Interstitials' barriers in compounds haven't been checked against measurements. In compounds, activation energies were on average 51% off the measured ones, and 9 of 10 were too high. That misses our mark for the values. In tests, a final mesh 1.6 times as dense moved 9 solution energies by 0.03 eV on average (0.9% of their size, and 0.06 eV at most). Cells of twice the size moved 15 solution energies by 0.05 eV on average (1.4% of their size, and 0.19 eV at most). VASP in our DFT code's place moved 9 solution energies by 0.01 eV on average (0.3% of their size, and 0.03 eV at most).", "doubts": ["Some of these results are doubtful; see the notes after them."], "host": {"name": "hexagonal VN", "structure": "WC type", "space_group": "P-6m2 (187)", "r²SCAN lattice constants, Å": [2.728, 2.728, 2.633], "r²SCAN bulk modulus, GPa": 359, "supercell": "128 sites, at least 10.53 Å from their images", "formation energy, eV per atom": {"r²SCAN": -1.35, "PBEsol": -1.38, "RPBE": -0.97, "optB86b-vdW": -1.37}, "r²SCAN mean Bader charges, e": {"V": 1.49, "N": -1.49}, "r²SCAN chemical potentials, in eV from the pure elements'": {"V-rich": {"V": 0.0, "N": -2.71}, "N-rich": {"V": -2.71, "N": 0.0}}}, "sites": {"on the V site": {"solution energy, eV": {"against pure V": {"r²SCAN": 2.93, "PBEsol": 2.78, "RPBE": 2.66, "optB86b-vdW": 2.79}, "V-rich": {"r²SCAN": 2.93, "PBEsol": 2.78, "RPBE": 2.66, "optB86b-vdW": 2.79}, "N-rich": {"r²SCAN": 0.22, "PBEsol": 0.02, "RPBE": 0.71, "optB86b-vdW": 0.05}}, "agreement": "r²SCAN, PBEsol, RPBE and optB86b-vdW put its value against pure V from 2.66 to 2.93 eV, a spread of 9% of r²SCAN's value.", "in r²SCAN": {"guest's nearest atoms' distances, Å": {"N": [2.11, 2.11, 2.11, 2.11, 2.11, 2.11], "V": [2.61, 2.61, 2.72, 2.72, 2.72, 2.72, 2.72, 2.72]}, "guest's Bader charge, e": 0.96, "guest's Bader volume, Å³": 8.8, "guest's moment, μB": 2.67, "relaxation volume, Å³": 0.2, "those distances in the perfect crystal, Å": {"N": [2.05, 2.05, 2.05, 2.05, 2.05, 2.05], "V": [2.63, 2.63]}, "guest's distance from the site, Å": 0.0, "largest move of a host atom, Å": 0.06, "strain energy of the fixed cell, eV": 0.0, "atoms around the guest (x y z from it, Å)": "N 1.41 -0.81 1.35; N 1.41 -0.81 -1.35; N -1.41 -0.81 1.35; N -1.41 -0.81 -1.35; N 0.00 1.62 -1.35; N 0.00 1.62 1.35; V 0.00 0.00 -2.61; V 0.00 0.00 2.61; V -2.72 -0.01 0.00; V -1.37 -2.35 0.00; V -1.35 2.37 0.00; V 1.37 -2.35 0.00; V 1.35 2.37 0.00; V 2.72 -0.01 0.00; N 0.00 -3.15 -1.31; N 0.00 -3.15 1.31; N 2.72 1.57 1.31; N 2.72 1.57 -1.31; N -2.72 1.57 1.31; N -2.72 1.57 -1.31"}}, "on the N site": {"solution energy, eV": {"against pure N": {"r²SCAN": 8.57, "PBEsol": 7.99, "RPBE": 7.07, "optB86b-vdW": 7.81}, "V-rich": {"r²SCAN": 5.86, "PBEsol": 5.23, "RPBE": 5.12, "optB86b-vdW": 5.07}, "N-rich": {"r²SCAN": 8.57, "PBEsol": 7.99, "RPBE": 7.07, "optB86b-vdW": 7.81}}, "agreement": "r²SCAN, PBEsol, RPBE and optB86b-vdW put its value against pure N from 7.07 to 8.57 eV, a spread of 18% of r²SCAN's value.", "in r²SCAN": {"guest's nearest atoms' distances, Å": {"V": [2.04, 2.04, 2.05, 2.4, 2.4, 2.4], "N": [2.14]}, "guest's Bader charge, e": -0.44, "guest's Bader volume, Å³": 11.2, "guest's moment, μB": 0.0, "relaxation volume, Å³": 9.6, "those distances in the perfect crystal, Å": {"V": [2.05, 2.05, 2.05, 2.05, 2.05, 2.05], "N": [2.63, 2.63]}, "guest's distance from the site, Å": 0.45, "largest move of a host atom, Å": 0.26, "strain energy of the fixed cell, eV": 0.1, "atoms around the guest (x y z from it, Å)": "V 0.00 -1.82 -0.93; V -1.58 0.91 -0.93; V 1.58 0.91 -0.93; N 0.00 0.00 -2.14; V 0.00 -1.61 1.78; V -1.39 0.81 1.78; V 1.39 0.81 1.78; N -1.36 -2.40 0.45; N -2.76 0.02 0.45; N 1.37 -2.40 0.45; N 2.76 0.02 0.45; N -1.40 2.39 0.45; N 1.40 2.38 0.45; N 0.00 0.00 3.06; V -2.73 -1.58 -0.86; V 2.73 -1.58 -0.86; V 0.00 3.16 -0.86"}}, "added, as an interstitial": {"solution energy, eV": {"r²SCAN": 8.03, "PBEsol": 7.5, "RPBE": 7.26, "optB86b-vdW": 7.36}, "agreement": "r²SCAN, PBEsol, RPBE and optB86b-vdW put it from 7.26 to 8.03 eV, a spread of 10% of r²SCAN's value.", "in r²SCAN": {"form": "The guest lies off the sites, 1.4 Å from the nearest.", "guest's nearest atoms' distances, Å": {"N": [1.7, 1.82, 1.82], "V": [2.14, 2.14, 2.15, 2.15]}, "guest's Bader charge, e": 0.05, "guest's Bader volume, Å³": 8.3, "guest's moment, μB": 0.0, "relaxation volume, Å³": 15.2, "atoms around the guest (x y z from it, Å)": "N 1.48 0.84 0.00; N -1.68 0.70 0.00; N -0.22 -1.81 0.00; V -0.21 1.60 -1.41; V -0.21 1.60 1.41; V 1.29 -0.99 -1.41; V 1.29 -0.99 1.41; V -1.61 -0.94 -1.35; V -1.61 -0.94 1.35; N 1.23 0.70 2.65; N 1.23 0.70 -2.65; N -0.17 3.07 0.00; N 2.58 -1.69 0.00; N -1.54 0.71 -2.65; N -1.54 0.71 2.65; N -0.15 -1.70 2.65; N -0.15 -1.70 -2.65; V 2.62 1.51 1.34; V 2.62 1.51 -1.34; N -2.92 -1.69 0.00", "strain energy of the fixed cell, eV": 0.24}}}, "compared": {"V-rich": {"lowest of these sites": {"r²SCAN": "V site", "PBEsol": "V site", "RPBE": "V site", "optB86b-vdW": "V site"}, "each route's highest saddle over the guest on its lowest site, eV": {"as an interstitial": {"r²SCAN": 7.24, "PBEsol": 6.93, "RPBE": 6.64, "optB86b-vdW": 6.68}, "by V vacancies": {"r²SCAN": 6.8, "PBEsol": 7.19, "RPBE": 6.16, "optB86b-vdW": 6.98}, "by N vacancies": {"r²SCAN": 6.01, "PBEsol": 5.47, "RPBE": 5.26, "optB86b-vdW": 5.31}}, "lowest of these routes": {"r²SCAN": "by N vacancies", "PBEsol": "by N vacancies", "RPBE": "by N vacancies", "optB86b-vdW": "by N vacancies"}}, "N-rich": {"lowest of these sites": {"r²SCAN": "V site", "PBEsol": "V site", "RPBE": "V site", "optB86b-vdW": "V site"}, "each route's highest saddle over the guest on its lowest site, eV": {"as an interstitial": {"r²SCAN": 9.95, "PBEsol": 9.69, "RPBE": 8.59, "optB86b-vdW": 9.41}, "by V vacancies": {"r²SCAN": 4.09, "PBEsol": 4.44, "RPBE": 4.22, "optB86b-vdW": 4.25}, "by N vacancies": {"r²SCAN": 14.14, "PBEsol": 13.74, "RPBE": 11.1, "optB86b-vdW": 13.51}}, "lowest of these routes": {"r²SCAN": "by V vacancies", "PBEsol": "by V vacancies", "RPBE": "by V vacancies", "optB86b-vdW": "by V vacancies"}}}, "notes_on_the_results": {"doubts": ["The route by N vacancies has doubts, which its own record lists."]}, "run_times": ["r²SCAN relaxation of the perfect supercell, in our DFT code (128 atoms): 50 s on 16 vCPUs (AMD EPYC).", "r²SCAN single points at the full cutoff, on the fine mesh with a search for lower electronic states, and on the coarse mesh, in our DFT code (128 atoms): 379 s on 32 vCPUs (AMD EPYC).", "single points in PBEsol, RPBE, optB86b-vdW, in our DFT code (128 atoms): 97 s on 8 vCPUs (AMD EPYC).", "relaxations of a reference crystal or molecule in each functional, in our DFT code, 8 runs (1 to 2 atoms): 8 to 26 s each on 8 vCPUs (AMD EPYC).", "a search for single sites' forms with the learned potential PET-OMat-S 1.0, which only proposes structures, 2 runs (128 atoms): 97 to 98 s each on 4 vCPUs (AMD EPYC).", "r²SCAN relaxations of one site, in our DFT code, 2 runs (128 atoms): 246 to 362 s each on 8 vCPUs (AMD EPYC 9755, Intel Xeon 6975P-C).", "r²SCAN single points at the full cutoff, on the fine mesh with a search for lower electronic states, and on the coarse mesh, in our DFT code, 6 runs (128 to 129 atoms): 33 to 47 s each on one H100.", "single points in PBEsol, RPBE, optB86b-vdW, in our DFT code, 3 runs (128 to 129 atoms): 10 to 69 s each on one H100.", "a search for forms and paths with the learned potential PET-OMat-S 1.0, which only proposes structures (129 atoms): 838 s on 8 vCPUs (AMD EPYC).", "a stretch of the search for the lowest path, which is many r²SCAN relaxations and elastic bands, in our DFT code (129 atoms): 954 s on one H100."]}